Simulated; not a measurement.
{"formula": "Ca2Fe3O8", "space_group": "P-1", "property": "refractive index and optical absorption", "method": {"name": "r²SCAN+U by independent particles, moved to HSE06's gap, without excitons, local fields, phonons or spin–orbit coupling", "program": "dft", "known_error": "We have no test on magnets, and in our tests on 54 other crystals with direct gaps over 1.2 eV, it missed the refractive index measured below the gap by 3% on average."}, "notes": ["In a magnet one shift for all transitions is crude, and those within an ion's own shell, which colour many such crystals, are missing.", "The onsets share the error of HSE06's gap. In our tests on 44 magnetic insulators of 3d metals, HSE06 missed the measured gap, mostly an edge of absorption, by 0.7 eV on average, and was usually too wide.", "The remaining notes are on the crystal's structure and ground state.", "In our tests on oxides, the gap in r²SCAN with a U missed measured ones by 0.5 eV on average, and was about as often too wide as too narrow.", "r²SCAN+U can choose the wrong magnetic order, or give one to a crystal that really has none."], "values": {"refractive_index_at_long_wavelengths": 2.34, "electronic_permittivity": 5.49, "refractive_index_at_589_nm": 2.59, "refractive_index_at_589_nm_by_polarisation": {"at 51° from b": 2.1, "at 46° from c": 2.6, "at 38° from a": 2.99}, "birefringence_at_long_wavelengths": 0.635, "birefringence_at_589_nm": 0.895, "abbe_number": null, "onset_of_direct_absorption_at_1_per_μm_eV": 2.54, "onset_above_band_gap_eV": 0.44, "onset_of_direct_absorption_at_10_per_μm_eV": 2.84, "direct_absorption_at_589_nm_per_μm": 0, "efficiency_of_an_ideal_solar_cell_0.5_μm_thick_by_direct_absorption_percent": 10.4}, "structure": {"cell": {"a": 4.946, "b": 6.237, "c": 6.28, "alpha": 118.71, "beta": 107.32, "gamma": 93.69}, "sites": [["Ca", "2i", 0.1603, 0.7292, 0.4462], ["Fe", "1a", 0, 0, 0], ["Fe", "2i", 0.4898, 0.288, 0.0242], ["O", "2i", 0.0971, 0.1014, 0.7905], ["O", "2i", 0.1312, 0.6707, 0.7983], ["O", "2i", 0.3872, 0.1674, 0.2171], ["O", "2i", 0.4591, 0.6433, 0.211]], "relaxed_in": "r²SCAN+U (U = 2.5 eV on Fe)", "starting_structure": "a calculated one from the Materials Project"}, "ground_state": {"method": "r²SCAN+U", "program": "dft", "energy_above_hull_meV_per_atom": 40, "magnetic_order": "antiferromagnetic"}, "notes_on_the_results": {"notes": ["Every transition is moved up by 1.13 eV, which makes the least direct gap 2.34 eV, as in HSE06. The band gap in HSE06 is 2.11 eV, and without phonons nothing is absorbed between the two.", "The transition across r²SCAN+U's least direct gap is forbidden or nearly so: its Kane energy 2|p|²/m is under 0.01 eV. No transition at that point up to 3.0 eV higher has a mean Kane energy of 1 eV.", "Some polarisation reaches 1 per μm at 2.44 eV, and at 2.62 eV all of them do, a spread of 0.18 eV. The first polarisation lies perpendicular to the bc plane and the last at 40° from b, 71° apart.", "Up to 9 eV, the mean ε₂, smoothed, has peaks of 4.8 at 3.1 eV, 6.1 at 4.1 eV and 4.7 at 6.6 eV.", "The mean index rises by 0.3435 from 656 to 486 nm, for an Abbe number of 4.6, which doesn't count, since the crystal absorbs at or near those wavelengths.", "Sunlight (AM1.5G) offers 12.3 mA/cm² above the band gap of 2.11 eV, of which a film 500 nm thick on a mirror, with no reflection at its front, absorbs 6.3 by direct transitions. With only the radiative loss of a perfect absorber with that gap, a film's efficiency would be 10.4%."]}, "run_times": {"this_property": ["HSE06 single point with band energies (26 atoms, 30 k-points, bands at 8 k-points, spin-polarised): 94 s on 16 vCPUs (AMD EPYC).", "r²SCAN+U single point with independent-particle optics, 2 runs (26 atoms, 140 k-points, spin-polarised): 61 s (1 k-point for the optics, 83 empty bands) and 43 min (121 empty bands) on 16 vCPUs (AMD EPYC).", "Together these used 12 vCPU-hours."]}}